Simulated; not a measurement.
{"formula": "Mg6GaSn5", "space_group": "P2/m", "property": "Bader charges", "method": {"name": "r²SCAN, with Bader's analysis of the density", "program": "our DFT code", "known_error": "In our tests on over 100 crystals, our DFT code's and VASP's mean charges of an element differed by 0.01 e in the median, and by about 0.3 e at most, in perchlorates, where our DFT code's match a calculation with all the electrons."}, "notes": ["Sites are numbered by element in the order of the structure's list, and are given only where an element's atoms differ by 0.05 e or more.", "A Bader charge is not an oxidation state: in a salt it's usually smaller, and in an alloy it also counts how the atoms share the space.", "Our own script averages the atoms' charges, and gives any maximum of the density on a bond between two like atoms of a non-metal or metalloid to those atoms.", "Electrons between the atoms, as in an electride, count as an atom's unless the density has a maximum there.", "The values leave out spin–orbit coupling.", "The remaining notes are on the crystal's structure and ground state.", "r²SCAN puts grey tin, the reference for Sn, about 0.1 eV per atom too far below white tin, the metal (against the real difference in Mehl et al., arXiv:2010.07168). So a metal's formation energy can be about 0.1 eV too high for each Sn atom, as our fit to measured intermetallics also finds, with a wide scatter. That changes its energy above the hull only where elemental Sn is a competing phase."], "values": {"mean_charges_e": {"Mg": 1.48, "Ga": -1.25, "Sn": -1.52}, "charges_of_unlike_sites_e": {"Sn1": -1.64, "Sn2": -1.59, "Sn3": -1.4}, "mean_basin_volumes_Å3": {"Mg": 7.7, "Ga": 31.6, "Sn": 38.9}}, "structure": {"cell": {"a": 5.354, "b": 6.566, "c": 7.774, "beta": 95.02}, "sites": [["Mg", "2i", 0, 0.2441, 0], ["Mg", "4o", 0.3346, 0.245, 0.6748], ["Ga", "1d", 0.5, 0, 0], ["Sn", "1e", 0.5, 0.5, 0], ["Sn", "2m", 0.1727, 0, 0.3295], ["Sn", "2n", 0.1679, 0.5, 0.3361]], "relaxed_in": "r²SCAN", "starting_structure": "a calculated one from the Alexandria database"}, "ground_state": {"method": "r²SCAN", "program": "our DFT code", "energy_above_hull_meV_per_atom": 119, "magnetic_order": "none"}, "run_times": {"this_property": ["Our DFT code, r²SCAN single point with Bader charges (12 atoms, 324 k-points): 17 s on 16 vCPUs (AMD EPYC)."]}}